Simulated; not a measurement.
{"formula": "NdIr3", "space_group": "R-3m", "property": "Mössbauer parameters", "of": {"nucleus": "193Ir"}, "method": {"name": "r²SCAN", "program": "our DFT code", "known_error": "These runs use's own PAW data, which differ from the ground state's."}, "notes": ["Spin–orbit coupling is left out, which can move the gradients at and beside Ir. In our tests it moved some heavy elements' by next to nothing, and Bi's in Bi₂Se₃ by over half.", "The remaining notes are on the crystal's structure and ground state.", "Nd is calculated as trivalent, with its 4f electrons held in the core, so their moment and levels are left out. Its PAW file is pslibrary's, regenerated with an added f projector that was set by agreement with VASP.", "The ground state's values with spin–orbit coupling are our DFT code's without it, plus the changes that VASP finds in r²SCAN, since our DFT code can't add it with our PAW files that hold 4f electrons in the core."], "caution": "The crystal's structure or ground state is in some doubt; see the notes after the results.", "structure": {"cell": {"a": 5.349, "c": 26.4}, "sites": [["Nd", "3a", 0, 0, 0], ["Nd", "6c", 0, 0, 0.1395], ["Ir", "3b", 0, 0, 0.5], ["Ir", "6c", 0, 0, 0.3318], ["Ir", "18h", 0.1646, 0.8354, 0.4139]], "relaxed_in": "r²SCAN", "starting_structure": "a calculated one from the Materials Project"}, "values": {"sites": {"Ir1": {"isomer_shift_mm_per_s": 0.92, "quadrupole_splitting_mm_per_s": -2.95, "Vzz_1e21_V_per_m2": -19.2, "asymmetry": 0, "Vzz_axis": "along c"}, "Ir2": {"isomer_shift_mm_per_s": 0.63, "quadrupole_splitting_mm_per_s": -2.24, "Vzz_1e21_V_per_m2": -14.5, "asymmetry": 0, "Vzz_axis": "along c"}, "Ir3": {"isomer_shift_mm_per_s": 1.05, "quadrupole_splitting_mm_per_s": -2.82, "Vzz_1e21_V_per_m2": -17.8, "asymmetry": 0.42, "Vzz_axis": "at 32° to its shortest bond (to Ir)"}}, "mean_isomer_shift_mm_per_s": 0.94}, "ground_state": {"method": "r²SCAN", "program": "our DFT code", "energy_above_hull_meV_per_atom": 0, "magnetic_order_without_4f_moments": "none"}, "notes_on_the_results": {"notes": ["The parameters are for atoms at rest. Velocities are for the γ ray of 73 keV. The splitting has the sign of eQVzz, for the ground level's tabulated quadrupole moment Q of +751 mb (Stone, IAEA, INDC(NDS)-0833, 2021). A site's number counts its element's sites in the structure's order.", "By Löwdin's projections in our DFT code, Ir1's d orbitals hold 7.98 electrons, and dxy + dx²−y² − (dxz + dyz)/2 − dz² is +0.27, with z along the axis of Vzz; Ir2's d orbitals hold 7.95 electrons, and dxy + dx²−y² − (dxz + dyz)/2 − dz² is +0.36, with z along the axis of Vzz; Ir3's d orbitals hold 7.92 electrons, and dxy + dx²−y² − (dxz + dyz)/2 − dz² is +0.23, with z along the axis of Vzz. These counts move charge from anions to cations, so they compare only between sites with like neighbours, and to about 0.03 electron. A positive imbalance makes Vzz more positive, but uneven p orbitals, which aren't counted, often outweigh it.", "The isomer shift is against Ir metal, from the density at the nucleus by a straight line that is fitted to the measured shifts of 7 sites. So few sites make the known error itself unsure, and five of them are complex ions, which we calculated in salts of our own choice. Any hyperfine field from the 4f moments of Nd is left out.", "The remaining notes are on the crystal's structure and ground state.", "Learned potentials relaxed some other structures of this formula and put them higher, and DFT didn't calculate them, so one may still be lower."]}, "run_times": {"this_property": ["Our DFT code, r²SCAN single point with electric field gradients (12 atoms, 864 k-points): 58 s on 4 vCPUs (Intel Xeon).", "Our DFT code, r²SCAN single point with electric field gradients on a coarser k-mesh as a check (12 atoms, 500 k-points): 29 s on 4 vCPUs (Intel Xeon).", "Our DFT code, r²SCAN single point (12 atoms, 500 k-points): 41 s on 4 vCPUs (AMD EPYC).", "Together these used 8.5 vCPU-minutes."]}}